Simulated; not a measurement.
{"material": "amorphous SiO₂/largely crystalline HfO₂ with an oxide layer of 75% P and 25% Dy", "family": "dipole layers between amorphous silica and largely crystalline hafnia", "design": {"dopant": "Dy", "codopant": "P", "share": 75}, "added_cations_1e14_per_cm2": {"Dy": 1.81, "P": 5.44}, "method": "Learned potentials made this structure. NEP89 quenched the two films, and PET-MAD relaxed them, and then, with every mass set to 25 u, melted the middle of the stack at 5000 K, held it at 3200 K for 4.5 ps, cooled it to 1400 K in 9 ps and then to 100 K, and relaxed it. r²SCAN in our DFT code at 500 eV (PAW, Γ point, dipole correction) then relaxed it for up to 12 steps, towards 0.12 eV/Å. Atoms tagged 0 stayed where the potentials put them, and those tagged 2 moved as one body. The undoped stacks' and crystalline oxides' values were calculated beforehand in our DFT code, with the same PAW files. A threshold shift is the vacuum step of a blank, which is the same stack with a layer of HfO₂, less this stack's. The learned potential is poor for open 4f shells, so it melted Y in place of Dy, and only the DFT relaxation tells the two apart. There Dy is trivalent, with its 4f electrons held in the core, so their levels are left out of the gap. In trials with P alone, no chain of bonds joined the silica to the hafnia in 3 of 16 cells. The shift of such a cell is that of two separate faces with the oxide between them, and not of a bonded gate stack.", "check_against_measurements": "This method missed its check: for six elements, differences between mean shifts were 0.32 V off, where 0.25 was allowed and predicting no change gives 0.44. That supports a large change's direction, and not its size. The other quantities are unchecked. Measured with Dy alone, in other stacks: about −0.25 V from a 1 nm cap, of which an unknown share reached the interface (Van Elshocht et al., Journal of Vacuum Science and Technology B 27, 209, 2009). No measured shift was compared for P.", "limits": "There is no silicon channel, gate metal or fixed charge, and the layer was put at the interface by hand. The potentials have no explicit long-range electrostatics. PET-MAD's energies favour large dipoles more than r²SCAN's do, so it probably exaggerates differences between layers. The slab's free faces can set its gap. The melt's height is fixed by an assumed volume for each oxide, which the added thickness mostly repeats.", "note": "This is one small glass. Its step scatters from glass to glass by 0.6 to 1.2 V, depending on the layer, so only the mean of many is a prediction. A state's shares are as our DFT code divides it among the atoms, and another division would give other shares.", "caution": "Some of these results are doubtful; see the notes after them.", "zero_of_the_shifts": "The blank only adds HfO₂ to HfO₂, which should shift nothing, yet its vacuum step lies 0.26 ± 0.05 V from that of the stack with no layer, for an unknown cause. So the zero of these shifts is unsure by about that much, and those from the blank were mostly more negative than the measured ones.", "threshold_shift_of_all_cells_V": {"mean": -0.463, "standard_error": 0.103, "cells": 126, "mean_from_the_stack_with_no_layer": -0.189}, "r2SCAN": {"vacuum_step_hafnia_less_silica_eV": 0.587, "slab_gap_eV": 2.512, "highest_filled_state_shares": {"O": 0.96, "Si": 0.0, "Hf": 0.04, "Dy": 0.0, "P": 0.0}, "lowest_empty_state_shares": {"O": 0.54, "Si": 0.46, "Hf": 0.0, "Dy": 0.0, "P": 0.0}, "threshold_shift_V": -2.973, "largest_force_left_eV_per_angstrom": 0.062, "dopants": {"Dy": {"effective_coordination_number": 5.0, "oxygen_bond_angstrom": 2.239, "share_of_its_oxygens_on_Si": 0.27, "share_of_its_oxygens_on_Hf": 0.27}, "P": {"effective_coordination_number": 3.93, "oxygen_bond_angstrom": 1.536, "share_of_its_oxygens_on_Si": 0.17, "share_of_its_oxygens_on_Hf": 0.62}}, "Si_O_Si_bridges": 44, "oxygens_on_one_Si": 7, "O_O_bonds": 0}, "structure_from_the_learned_potentials": {"cell_angstrom": [10.5, 10.5, 30.0], "elements": "O Si Si Si O O O Si O O O Si Si O Si O Si Si Si O Si O O Si O O O Si Si O O O O O Si O O Si O O Si O O O O Si O O Si O O O O Si O Si O O O Si Si O O Si O O O O O O O O Hf O O Hf O O O O Hf O O Hf Hf O Hf O O O Hf O Hf O O O O O Hf O Hf O O O Hf O O Hf O O Hf Hf O O Hf O O O O Hf Hf O O O O Hf O Hf O O Hf O O O Hf O O O Hf O Hf O O Hf Dy O O O P O O O O O P O P O P Dy O O P O O O O P O O", "tags": "11100011111001000110111001011001110001011000001100101011000001110010000121212211121221122211111221212111221211112122221122111122221211222222112111111111111111111111111111", "positions_angstrom": [[1.247, 2.716, 14.48], [3.544, 2.958, 11.046], [6.372, 7.425, 9.123], [1.159, 3.825, 5.899], [6.919, 7.622, 5.915], [6.469, 1.469, 6.136], [10.116, 3.926, 9.733], [9.555, 2.564, 10.471], [9.351, 9.433, 17.211], [6.476, 2.884, 13.548], [5.635, 0.306, 13.242], [8.874, 3.632, 6.224], [10.361, 4.846, 8.4], [4.896, 2.32, 11.674], [3.841, 4.795, 5.703], [1.033, 4.197, 7.486], [7.846, 0.888, 6.814], [7.026, 1.388, 9.591], [4.603, 9.88, 9.857], [4.77, 3.497, 5.304], [6.977, 6.994, 12.086], [9.822, 1.16, 9.681], [3.733, 9.976, 11.196], [8.081, 8.376, 6.798], [1.217, 0.791, 8.136], [9.378, 10.041, 13.313], [1.856, 8.238, 7.317], [5.254, 1.913, 13.213], [0.403, 0.028, 9.292], [8.982, 2.022, 6.518], [10.392, 9.069, 8.768], [6.937, 5.514, 12.727], [5.405, 8.522, 9.788], [5.803, 8.056, 12.615], [2.26, 1.358, 7.033], [3.602, 4.779, 7.302], [3.718, 9.927, 8.526], [7.258, 4.307, 13.812], [2.317, 4.683, 5.11], [7.799, 2.513, 10.356], [2.448, 2.4, 13.532], [7.567, 8.204, 8.358], [1.594, 2.268, 5.884], [10.159, 4.002, 5.273], [4.715, 6.122, 5.381], [6.066, 3.047, 6.187], [2.67, 3.508, 12.288], [5.687, 0.649, 9.896], [0.318, 7.854, 7.792], [0.245, 6.421, 8.566], [1.208, 10.121, 10.629], [8.157, 9.908, 6.257], [2.157, 0.907, 12.826], [4.162, 3.597, 8.244], [9.983, 2.426, 11.951], [5.856, 9.271, 13.721], [7.372, 3.883, 5.663], [3.384, 2.216, 7.845], [7.768, 0.681, 8.399], [3.17, 9.232, 7.15], [5.41, 7.195, 6.391], [3.992, 3.925, 9.812], [6.902, 6.685, 10.466], [2.402, 0.424, 11.326], [5.585, 6.609, 7.906], [2.811, 0.039, 6.257], [2.689, 1.736, 10.398], [9.612, 7.793, 6.671], [8.996, 4.578, 7.547], [4.389, 8.449, 6.459], [5.712, 3.369, 7.759], [6.345, 8.286, 17.024], [4.251, 0.041, 24.461], [8.342, 7.855, 12.455], [5.723, 0.042, 23.076], [3.314, 0.153, 20.859], [2.958, 8.799, 24.833], [8.243, 7.04, 22.882], [0.501, 0.869, 17.653], [7.075, 8.746, 21.185], [2.566, 3.54, 20.62], [8.246, 3.541, 22.883], [1.649, 8.22, 17.025], [4.251, 3.542, 24.464], [6.835, 5.294, 23.367], [2.186, 10.488, 19.178], [0.428, 1.454, 19.676], [5.718, 7.043, 23.074], [0.152, 1.791, 24.884], [0.151, 8.793, 24.886], [7.417, 1.593, 17.962], [9.612, 9.154, 20.629], [8.896, 3.736, 20.838], [7.088, 3.014, 16.538], [2.147, 5.418, 21.232], [2.998, 0.043, 22.875], [5.399, 8.79, 24.889], [2.176, 5.807, 17.604], [9.503, 3.541, 24.464], [10.342, 6.715, 17.92], [1.584, 5.296, 23.362], [1.76, 1.639, 21.256], [1.67, 7.453, 19.373], [3.48, 1.214, 16.799], [1.588, 1.794, 23.36], [0.467, 7.045, 23.071], [9.557, 1.699, 21.189], [6.838, 1.792, 23.369], [4.209, 2.043, 20.931], [6.886, 1.741, 21.294], [6.022, 8.526, 19.321], [8.771, 7.386, 20.776], [5.723, 3.543, 23.077], [9.561, 5.561, 20.865], [1.587, 8.794, 23.359], [0.472, 0.044, 23.07], [0.149, 5.293, 24.886], [5.396, 5.293, 24.89], [0.458, 3.401, 19.847], [5.811, 3.247, 20.362], [9.501, 7.042, 24.463], [8.249, 0.036, 22.883], [6.925, 4.762, 21.183], [0.611, 10.378, 15.593], [7.604, 3.147, 19.237], [8.217, 0.13, 20.732], [2.996, 3.544, 22.879], [9.506, 0.04, 24.463], [8.209, 5.294, 24.837], [8.212, 1.794, 24.838], [2.216, 10.157, 17.22], [2.956, 5.298, 24.833], [5.229, 2.131, 18.405], [8.998, 0.983, 18.978], [6.836, 8.792, 23.367], [2.991, 7.052, 22.877], [0.47, 3.544, 23.071], [2.959, 1.795, 24.832], [4.248, 7.044, 24.462], [5.399, 1.792, 24.889], [3.057, 7.315, 20.757], [2.044, 8.917, 21.362], [8.209, 8.792, 24.84], [4.174, 5.506, 17.872], [8.591, 7.386, 16.897], [8.452, 5.168, 16.773], [2.686, 2.544, 18.736], [8.75, 3.875, 14.023], [1.31, 7.026, 17.948], [8.913, 1.166, 16.215], [9.33, 7.844, 14.767], [4.146, 9.224, 17.363], [4.209, 4.428, 19.727], [6.75, 10.411, 19.038], [4.927, 8.308, 16.422], [7.327, 9.162, 14.382], [8.737, 8.758, 13.733], [4.856, 8.955, 14.983], [3.833, 2.396, 17.703], [9.794, 1.981, 14.028], [6.142, 5.115, 17.614], [6.554, 4.982, 15.159], [10.015, 0.153, 16.634], [4.491, 9.065, 20.601], [4.369, 6.909, 16.32], [3.94, 3.689, 16.916], [3.963, 2.2, 14.139], [7.104, 4.543, 16.572], [4.542, 7.0, 19.244], [7.698, 7.385, 19.1]]}, "structure_after_r2SCAN": {"cell_angstrom": [10.5, 10.5, 30.0], "elements": "O Si Si Si O O O Si O O O Si Si O Si O Si Si Si O Si O O Si O O O Si Si O O O O O Si O O Si O O Si O O O O Si O O Si O O O O Si O Si O O O Si Si O O Si O O O O O O O O Hf O O Hf O O O O Hf O O Hf Hf O Hf O O O Hf O Hf O O O O O Hf O Hf O O O Hf O O Hf O O Hf Hf O O Hf O O O O Hf Hf O O O O Hf O Hf O O Hf O O O Hf O O O Hf O Hf O O Hf Dy O O O P O O O O O P O P O P Dy O O P O O O O P O O", "tags": "11100011111001000110111001011001110001011000001100101011000001110010000121212211121221122211111221212111221211112122221122111122221211222222112111111111111111111111111111", "positions_angstrom": [[1.473, 2.854, 14.515], [3.668, 2.982, 11.044], [6.388, 7.416, 9.144], [1.159, 3.825, 5.899], [6.919, 7.622, 5.915], [6.469, 1.469, 6.136], [10.124, 3.916, 9.72], [9.594, 2.557, 10.501], [9.688, 9.696, 17.328], [6.615, 3.026, 13.512], [5.896, 0.41, 13.106], [8.874, 3.632, 6.224], [10.361, 4.846, 8.4], [5.07, 2.396, 11.603], [3.841, 4.795, 5.703], [1.033, 4.197, 7.486], [7.846, 0.888, 6.814], [7.072, 1.322, 9.657], [4.596, 9.838, 9.873], [4.77, 3.497, 5.304], [7.22, 7.084, 12.111], [9.828, 1.153, 9.687], [3.74, 9.962, 11.217], [8.081, 8.376, 6.798], [1.217, 0.791, 8.136], [9.698, 10.122, 13.266], [1.856, 8.238, 7.317], [5.459, 2.001, 13.149], [0.416, 0.027, 9.306], [8.982, 2.022, 6.518], [10.392, 9.069, 8.768], [7.241, 5.592, 12.71], [5.347, 8.45, 9.788], [6.057, 8.155, 12.65], [2.26, 1.358, 7.033], [3.602, 4.779, 7.302], [3.718, 9.927, 8.526], [7.493, 4.386, 13.822], [2.317, 4.683, 5.11], [7.84, 2.47, 10.395], [2.629, 2.467, 13.548], [7.567, 8.204, 8.358], [1.594, 2.268, 5.884], [10.159, 4.002, 5.273], [4.715, 6.122, 5.381], [6.066, 3.047, 6.187], [2.838, 3.554, 12.291], [5.734, 0.557, 9.904], [0.318, 7.854, 7.792], [0.245, 6.421, 8.566], [1.248, 10.173, 10.634], [8.157, 9.908, 6.257], [2.214, 0.992, 12.838], [4.162, 3.597, 8.244], [10.095, 2.425, 11.955], [6.13, 9.416, 13.708], [7.372, 3.883, 5.663], [3.384, 2.216, 7.845], [7.768, 0.681, 8.399], [3.17, 9.232, 7.15], [5.41, 7.195, 6.391], [4.017, 3.965, 9.794], [7.038, 6.775, 10.482], [2.446, 0.46, 11.353], [5.585, 6.609, 7.906], [2.811, 0.039, 6.257], [2.811, 1.749, 10.417], [9.612, 7.793, 6.671], [8.996, 4.578, 7.547], [4.389, 8.449, 6.459], [5.712, 3.369, 7.759], [6.678, 8.636, 17.075], [4.612, 0.413, 24.59], [8.59, 7.949, 12.464], [6.084, 0.414, 23.205], [3.658, 0.524, 20.987], [3.32, 9.171, 24.962], [8.604, 7.412, 23.011], [0.808, 1.152, 17.755], [7.405, 9.09, 21.305], [2.92, 3.908, 20.736], [8.608, 3.913, 23.012], [1.978, 8.556, 17.167], [4.612, 3.914, 24.593], [7.196, 5.666, 23.497], [2.57, 10.839, 19.267], [0.776, 1.836, 19.772], [6.079, 7.415, 23.203], [0.513, 2.163, 25.013], [0.513, 9.165, 25.016], [7.747, 1.93, 18.097], [9.941, 9.488, 20.77], [9.238, 4.088, 20.973], [7.403, 3.315, 16.653], [2.522, 5.783, 21.352], [3.359, 0.414, 23.004], [5.76, 9.162, 25.018], [2.549, 6.153, 17.762], [9.864, 3.913, 24.593], [10.684, 6.99, 17.968], [1.946, 5.668, 23.491], [2.104, 1.998, 21.36], [1.938, 7.784, 19.512], [3.767, 1.583, 16.898], [1.949, 2.166, 23.49], [0.828, 7.417, 23.2], [9.916, 2.053, 21.293], [7.199, 2.164, 23.498], [4.553, 2.42, 21.063], [7.252, 2.106, 21.418], [6.37, 8.881, 19.461], [9.097, 7.726, 20.904], [6.084, 3.915, 23.206], [9.906, 5.914, 21.008], [1.948, 9.166, 23.489], [0.833, 0.415, 23.2], [0.511, 5.665, 25.016], [5.758, 5.665, 25.019], [0.796, 3.769, 19.96], [6.162, 3.608, 20.506], [9.862, 7.414, 24.593], [8.61, 0.408, 23.012], [7.273, 5.132, 21.309], [0.846, 10.707, 15.647], [7.927, 3.51, 19.356], [8.575, 0.483, 20.862], [3.357, 3.916, 23.009], [9.867, 0.412, 24.592], [8.57, 5.666, 24.966], [8.573, 2.166, 24.968], [2.555, 10.492, 17.342], [3.317, 5.67, 24.962], [5.538, 2.439, 18.524], [9.335, 1.341, 19.095], [7.198, 9.164, 23.496], [3.352, 7.423, 23.007], [0.832, 3.916, 23.2], [3.32, 2.167, 24.962], [4.609, 7.416, 24.591], [5.761, 2.164, 25.019], [3.376, 7.687, 20.87], [2.399, 9.296, 21.477], [8.57, 9.163, 24.969], [4.543, 5.853, 17.986], [8.888, 7.654, 17.03], [8.77, 5.476, 16.634], [3.009, 2.911, 18.849], [8.951, 3.86, 14.051], [1.638, 7.349, 18.076], [9.184, 1.424, 16.336], [9.567, 8.006, 14.814], [4.478, 9.592, 17.374], [4.578, 4.784, 19.828], [7.096, 10.743, 19.157], [5.261, 8.633, 16.485], [7.614, 9.366, 14.33], [9.013, 8.878, 13.733], [5.174, 9.22, 15.011], [4.158, 2.741, 17.82], [10.067, 2.003, 14.09], [6.511, 5.505, 17.593], [6.797, 5.125, 15.131], [10.308, 0.436, 16.755], [4.834, 9.445, 20.705], [4.694, 7.24, 16.412], [4.291, 4.033, 17.035], [4.153, 2.186, 14.077], [7.417, 4.836, 16.555], [4.868, 7.367, 19.347], [8.035, 7.716, 19.207]]}, "notes_on_the_results": {"known_limit": "Where our DFT code holds a lanthanide's 4f shell in the core, it uses pslibrary's PAW files with an added f projector. That projector was set by agreement with VASP, so a repeat in VASP isn't wholly independent. "}, "run_times": ["melt and quench of 2 cells with the learned potential PET-MAD, 64 runs (170 atoms): 3,767 to 6,128 s each on 4 vCPUs (AMD EPYC).", "r²SCAN relaxation in our DFT code, 128 runs (170 atoms): 126 to 942 s each on 16 vCPUs (AMD EPYC, Intel Xeon).", "HSE06 single point in our DFT code, 4 runs (170 atoms): 458 to 932 s each on 16 vCPUs (AMD EPYC, Intel Xeon)."]}